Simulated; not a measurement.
{"formula": "BaSrInSbO6", "space_group": "F-43m", "property": "band gap", "method": {"name": "HSE06, without phonons or spin–orbit coupling, but for the values that name the coupling", "program": "dft", "known_error": "In our tests on 31 oxides and halides of Zn, Cd, Ga, In, Ge, Sn or Sb, HSE06's gap was nearly always narrower than the measured one, by 0.55 eV on average."}, "notes": ["The change that spin–orbit coupling makes to the gap is from HSE06 made self-consistent with it."], "structure": {"cell": {"a": 8.221}, "sites": [["Ba", "4a", 0, 0, 0], ["Sr", "4b", 0.5, 0.5, 0.5], ["In", "4c", 0.25, 0.25, 0.25], ["Sb", "4d", 0.75, 0.75, 0.75], ["O", "24g", 0.5095, 0.25, 0.25]], "relaxed_in": "r²SCAN", "starting_structure": "a calculated one from the Materials Project"}, "values": {"band_gap_eV": 2.89, "gap_type": "direct", "valence_top_at": "Γ", "conduction_bottom_at": "Γ", "least_direct_gap_eV": 2.89, "band_gap_with_spin_orbit_eV": 2.89, "least_direct_gap_with_spin_orbit_eV": 2.89}, "ground_state": {"method": "r²SCAN", "program": "dft", "energy_above_hull_meV_per_atom": 24, "band_gap_eV": 1.93, "band_gap_with_spin_orbit_eV": 1.93, "magnetic_order": "none"}, "run_times": {"this_property": ["HSE06 single point, 2 runs (10 atoms): 7 s (3×3×3 k-mesh) and 33 s (4×4×4 k-mesh) on 16 vCPUs.", "HSE06+SOC single point (10 atoms, 3×3×3 k-mesh): 19 s on 16 vCPUs (AMD EPYC).", "Together these used 16 vCPU-minutes."]}}